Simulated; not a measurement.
{"material": "amorphous SiO₂/largely crystalline HfO₂ with an oxide layer of 75% Ti and 25% Sr", "family": "dipole layers between amorphous silica and largely crystalline hafnia", "design": {"dopant": "Ti", "codopant": "Sr", "share": 25}, "added_cations_1e14_per_cm2": {"Sr": 1.81, "Ti": 5.44}, "method": "Learned potentials made this structure. NEP89 quenched the two films, and PET-MAD relaxed them, and then, with every mass set to 25 u, melted the middle of the stack at 5000 K, held it at 3200 K for 4.5 ps, cooled it to 1400 K in 9 ps and then to 100 K, and relaxed it. r²SCAN at 500 eV (PAW, Γ point, dipole correction) then relaxed it for up to 12 steps, towards 0.12 eV/Å. Atoms tagged 0 stayed where the potentials put them, and those tagged 2 moved as one body. The undoped stacks' and crystalline oxides' values were calculated beforehand in the DFT code, with the same PAW files. A threshold shift is the vacuum step of a blank, which is the same stack with a layer of HfO₂, less this stack's.", "check_against_measurements": "This method missed its check: for six elements, differences between mean shifts were 0.32 V off, where 0.25 was allowed and predicting no change gives 0.44. That supports a large change's direction, and not its size. The other quantities are unchecked. Measured with Sr alone, in other stacks: the most negative of five caps of unknown dose (Kirsch et al., Applied Physics Letters, 2008), whose shifts were 0.25 to 0.6 V in size (Sivasubramani et al., VLSI Symposium 2007). Measured with Ti alone, in other stacks: about +0.25 V for 1 nm of its oxide (Maeng et al., Applied Physics Letters 96, 082905, 2010).", "limits": "There is no silicon channel, gate metal or fixed charge, and the layer was put at the interface by hand. The potentials have no explicit long-range electrostatics. PET-MAD's energies favour large dipoles more than r²SCAN's do, so it probably exaggerates differences between layers. The slab's free faces can set its gap. The melt's height is fixed by an assumed volume for each oxide, which the added thickness mostly repeats.", "note": "This is one small glass. Its step scatters from glass to glass by 0.6 to 1.2 V, depending on the layer, so only the mean of many is a prediction. A state's shares are as the DFT code divides it among the atoms, and another division would give other shares.", "zero_of_the_shifts": "The blank only adds HfO₂ to HfO₂, which should shift nothing, yet its vacuum step lies 0.26 ± 0.05 V from that of the stack with no layer, for an unknown cause. So the zero of these shifts is unsure by about that much, and those from the blank were mostly more negative than the measured ones.", "threshold_shift_of_all_cells_V": {"mean": -0.443, "standard_error": 0.079, "cells": 128, "mean_from_the_stack_with_no_layer": -0.178}, "r2SCAN": {"vacuum_step_hafnia_less_silica_eV": -2.008, "slab_gap_eV": 2.523, "highest_filled_state_shares": {"O": 0.94, "Si": 0.05, "Hf": 0.0, "Ti": 0.0, "Sr": 0.01}, "lowest_empty_state_shares": {"O": 0.19, "Si": 0.0, "Hf": 0.03, "Ti": 0.77, "Sr": 0.0}, "threshold_shift_V": 0.713, "largest_force_left_eV_per_angstrom": 0.955, "dopants": {"Sr": {"effective_coordination_number": 4.88, "oxygen_bond_angstrom": 2.479, "share_of_its_oxygens_on_Si": 0.88, "share_of_its_oxygens_on_Hf": 0.25}, "Ti": {"effective_coordination_number": 4.27, "oxygen_bond_angstrom": 1.86, "share_of_its_oxygens_on_Si": 0.38, "share_of_its_oxygens_on_Hf": 0.52}}, "Si_O_Si_bridges": 39, "oxygens_on_one_Si": 18, "O_O_bonds": 0}, "structure_from_the_learned_potentials": {"cell_angstrom": [10.5, 10.5, 29.0], "elements": "O O Si O O O O Si O O O Si O O O Si O Si Si O O O O O O O Si O Si Si O O O Si O O Si O Si O Si O O O O Si O O Si O Si O O O O Si O O Si O O Si Si O O Si Si O Si Si O O O O Hf O O O O O O O O O Hf Hf O Hf Hf O O Hf O Hf O O O Hf O Hf Hf O O O O O O Hf Hf O O O Hf Hf O O Hf O Hf O O Hf O O O Hf O O O O Hf Hf O Hf O O O Hf O O O O Hf Hf O O O O O Ti Ti O Sr O O O O O Ti O O O Ti Ti Ti Sr", "tags": "1000100110000110010010110010011010101111100110011111001110000100111100112212111222122212111221121121212122212211121212112222122111122211211121211111111111111111111111", "positions_angstrom": [[6.274, 9.041, 9.937], [10.329, 9.98, 5.498], [3.38, 1.358, 6.201], [6.757, 5.049, 8.394], [2.008, 7.426, 11.212], [6.169, 8.656, 5.697], [4.841, 9.188, 7.88], [8.002, 8.282, 12.333], [7.459, 9.788, 12.497], [3.032, 5.545, 5.272], [8.821, 7.913, 5.573], [7.364, 7.682, 6.241], [7.902, 3.769, 6.425], [8.29, 7.797, 10.762], [3.228, 2.102, 10.484], [0.332, 0.782, 6.316], [10.494, 8.426, 7.606], [4.203, 2.088, 9.204], [10.331, 9.633, 8.695], [9.469, 2.91, 8.422], [10.411, 7.495, 15.631], [4.723, 3.605, 9.022], [5.141, 5.886, 10.402], [5.238, 0.853, 9.513], [10.488, 4.592, 6.717], [1.016, 7.548, 5.307], [10.3, 3.415, 9.711], [3.54, 8.05, 5.935], [9.413, 3.357, 6.861], [7.119, 5.778, 13.713], [9.302, 3.983, 10.857], [0.295, 0.471, 7.919], [8.108, 4.894, 12.772], [10.304, 8.426, 5.976], [3.564, 9.309, 10.071], [1.853, 0.997, 5.88], [2.157, 8.955, 10.831], [7.94, 6.052, 15.081], [2.052, 2.798, 11.373], [6.689, 3.776, 10.708], [7.927, 3.668, 11.7], [9.912, 2.078, 5.994], [6.963, 6.157, 5.937], [5.734, 4.949, 13.937], [0.741, 4.664, 9.182], [3.625, 4.202, 6.038], [1.872, 6.428, 7.438], [6.928, 7.217, 12.973], [7.679, 8.512, 9.352], [2.196, 2.015, 12.818], [5.79, 4.676, 9.664], [0.843, 9.434, 9.953], [3.558, 1.579, 7.808], [3.666, 2.724, 5.349], [0.834, 7.63, 18.197], [4.935, 9.756, 9.373], [5.044, 0.887, 12.744], [4.324, 0.111, 5.734], [2.386, 6.914, 5.954], [5.187, 4.408, 6.406], [7.48, 7.823, 7.84], [9.743, 8.713, 14.805], [4.714, 9.126, 6.278], [2.556, 3.998, 7.262], [2.364, 9.816, 12.23], [8.162, 5.537, 16.595], [4.57, 7.968, 16.537], [0.713, 2.354, 10.502], [6.7, 4.818, 6.783], [1.29, 4.928, 7.674], [9.421, 8.194, 13.217], [8.774, 9.7, 9.125], [6.32, 5.691, 23.663], [1.07, 8.445, 21.903], [2.8, 3.669, 17.972], [1.061, 5.717, 21.711], [4.574, 4.834, 18.09], [1.181, 5.003, 17.858], [6.282, 1.886, 20.044], [4.573, 8.447, 21.891], [4.572, 0.472, 21.706], [6.32, 0.441, 23.659], [1.032, 10.168, 17.882], [2.817, 5.692, 23.657], [9.822, 9.565, 22.2], [8.068, 1.728, 23.296], [2.75, 4.674, 19.978], [8.068, 6.976, 23.293], [0.913, 0.762, 19.672], [2.471, 1.934, 16.633], [9.677, 1.698, 19.788], [4.57, 1.729, 23.29], [4.568, 3.195, 21.901], [4.796, 0.487, 19.56], [6.403, 4.531, 19.93], [9.819, 8.129, 23.728], [2.735, 7.221, 19.838], [7.84, 6.034, 19.672], [6.317, 8.132, 23.715], [4.549, 6.166, 19.639], [4.569, 6.982, 23.285], [6.288, 7.096, 19.955], [6.317, 2.882, 23.724], [4.119, 2.288, 18.82], [1.065, 3.192, 21.9], [9.816, 5.688, 23.663], [8.075, 8.442, 21.903], [7.874, 0.749, 19.488], [9.815, 4.311, 22.193], [9.816, 2.88, 23.721], [3.776, 10.306, 17.795], [9.808, 4.608, 19.892], [9.917, 3.263, 18.256], [2.816, 4.313, 22.193], [8.35, 9.786, 17.98], [2.823, 8.131, 23.714], [2.596, 8.702, 18.427], [9.823, 0.439, 23.672], [1.59, 6.39, 15.881], [10.268, 1.801, 16.732], [2.817, 2.881, 23.72], [2.822, 9.564, 22.189], [8.075, 0.466, 21.715], [4.57, 5.716, 21.708], [9.588, 7.196, 19.89], [1.068, 1.728, 23.292], [2.824, 0.44, 23.657], [2.088, 4.352, 11.656], [8.3, 9.108, 15.435], [6.363, 9.84, 20.089], [6.055, 3.112, 18.377], [6.319, 4.313, 22.195], [8.066, 3.188, 21.9], [1.066, 6.978, 23.292], [9.401, 4.547, 16.764], [4.999, 2.768, 16.401], [8.067, 5.716, 21.711], [1.004, 6.002, 19.612], [1.792, 6.182, 14.053], [2.775, 10.033, 20.047], [1.065, 0.47, 21.711], [6.863, 0.829, 15.0], [6.326, 9.564, 22.189], [4.988, 4.761, 15.838], [7.786, 2.262, 12.485], [4.506, 7.76, 18.165], [2.992, 4.748, 16.098], [3.389, 0.334, 14.956], [1.326, 2.538, 18.895], [0.971, 0.69, 16.263], [9.663, 8.484, 18.595], [8.274, 6.726, 17.737], [3.737, 6.044, 12.226], [8.007, 2.583, 18.272], [6.157, 0.8, 17.75], [2.889, 8.003, 16.35], [5.088, 6.731, 15.721], [6.795, 4.681, 16.955], [4.125, 1.076, 16.475], [0.24, 10.02, 14.995], [5.503, 9.225, 16.13], [9.963, 9.683, 20.001], [7.086, 10.124, 16.378], [6.8, 0.852, 13.164], [3.258, 0.594, 13.12], [0.308, 6.013, 12.099]]}, "structure_after_r2SCAN": {"cell_angstrom": [10.5, 10.5, 29.0], "elements": "O O Si O O O O Si O O O Si O O O Si O Si Si O O O O O O O Si O Si Si O O O Si O O Si O Si O Si O O O O Si O O Si O Si O O O O Si O O Si O O Si Si O O Si Si O Si Si O O O O Hf O O O O O O O O O Hf Hf O Hf Hf O O Hf O Hf O O O Hf O Hf Hf O O O O O O Hf Hf O O O Hf Hf O O Hf O Hf O O Hf O O O Hf O O O O Hf Hf O Hf O O O Hf O O O O Hf Hf O O O O O Ti Ti O Sr O O O O O Ti O O O Ti Ti Ti Sr", "tags": "1000100110000110010010110010011010101111100110011111001110000100111100112212111222122212111221121121212122212211121212112222122111122211211121211111111111111111111111", "positions_angstrom": [[6.278, 9.045, 9.922], [10.329, 9.98, 5.498], [3.38, 1.358, 6.201], [6.757, 5.049, 8.394], [2.087, 7.385, 10.871], [6.169, 8.656, 5.697], [4.841, 9.188, 7.88], [7.816, 8.088, 12.19], [7.394, 9.632, 12.353], [3.032, 5.545, 5.272], [8.821, 7.913, 5.573], [7.364, 7.682, 6.241], [7.902, 3.769, 6.425], [8.225, 7.635, 10.644], [3.259, 2.023, 10.459], [0.332, 0.782, 6.316], [10.494, 8.426, 7.606], [4.24, 2.081, 9.181], [10.331, 9.633, 8.695], [9.469, 2.91, 8.422], [10.183, 7.106, 15.378], [4.723, 3.605, 9.022], [5.301, 5.795, 10.504], [5.337, 0.893, 9.434], [10.488, 4.592, 6.717], [1.016, 7.548, 5.307], [10.307, 3.38, 9.709], [3.54, 8.05, 5.935], [9.413, 3.357, 6.861], [6.801, 5.665, 13.526], [9.324, 3.917, 10.895], [0.295, 0.471, 7.919], [7.879, 4.763, 12.728], [10.304, 8.426, 5.976], [3.578, 9.472, 10.041], [1.853, 0.997, 5.88], [2.188, 8.952, 10.723], [7.442, 6.065, 14.951], [2.07, 2.747, 11.31], [6.75, 3.58, 10.575], [7.91, 3.538, 11.656], [9.912, 2.078, 5.994], [6.963, 6.157, 5.937], [5.404, 4.881, 13.807], [0.709, 4.672, 9.184], [3.625, 4.202, 6.038], [1.872, 6.428, 7.438], [6.636, 7.098, 12.756], [7.666, 8.494, 9.319], [2.181, 1.935, 12.742], [5.843, 4.602, 9.668], [0.832, 9.469, 9.953], [3.558, 1.579, 7.808], [3.666, 2.724, 5.349], [0.093, 7.522, 18.061], [4.976, 9.809, 9.341], [5.048, 0.802, 12.495], [4.324, 0.111, 5.734], [2.386, 6.914, 5.954], [5.187, 4.408, 6.406], [7.48, 7.823, 7.84], [9.467, 8.369, 14.668], [4.714, 9.126, 6.278], [2.556, 3.998, 7.262], [2.344, 9.664, 12.209], [7.574, 5.52, 16.444], [3.85, 7.83, 16.236], [0.738, 2.294, 10.427], [6.7, 4.818, 6.783], [1.29, 4.928, 7.674], [9.19, 7.887, 13.079], [8.78, 9.676, 9.156], [5.598, 5.467, 23.384], [0.348, 8.221, 21.624], [2.082, 3.423, 17.596], [0.339, 5.493, 21.432], [3.854, 4.574, 17.758], [0.657, 4.895, 17.563], [5.569, 1.661, 19.746], [3.852, 8.223, 21.612], [3.85, 0.248, 21.427], [5.598, 0.217, 23.38], [0.428, 10.043, 17.644], [2.095, 5.468, 23.378], [9.1, 9.341, 21.921], [7.346, 1.504, 23.017], [2.081, 4.442, 19.713], [7.347, 6.753, 23.014], [0.193, 0.551, 19.412], [1.917, 1.626, 16.278], [8.97, 1.515, 19.53], [3.848, 1.506, 23.011], [3.846, 2.972, 21.622], [4.104, 0.255, 19.297], [5.668, 4.302, 19.688], [9.098, 7.906, 23.449], [2.049, 7.012, 19.58], [7.126, 5.791, 19.401], [5.596, 7.908, 23.436], [3.816, 5.902, 19.34], [3.847, 6.758, 23.006], [5.574, 6.848, 19.627], [5.595, 2.658, 23.445], [3.474, 2.018, 18.376], [0.344, 2.969, 21.621], [9.095, 5.464, 23.384], [7.354, 8.218, 21.624], [7.187, 0.53, 19.237], [9.093, 4.088, 21.914], [9.094, 2.656, 23.442], [3.251, 9.984, 17.539], [9.124, 4.388, 19.602], [9.202, 3.011, 17.991], [2.094, 4.089, 21.914], [7.694, 9.628, 17.763], [2.101, 7.907, 23.435], [1.907, 8.527, 18.16], [9.101, 0.215, 23.393], [1.51, 6.252, 15.358], [9.608, 1.663, 16.402], [2.095, 2.657, 23.441], [2.101, 9.34, 21.91], [7.353, 0.242, 21.436], [3.849, 5.493, 21.429], [8.869, 6.956, 19.761], [0.346, 1.504, 23.013], [2.102, 0.216, 23.378], [2.086, 4.305, 11.545], [8.023, 8.729, 15.345], [5.66, 9.612, 19.804], [5.395, 2.922, 18.13], [5.598, 4.089, 21.916], [7.344, 2.964, 21.621], [0.344, 6.755, 23.013], [8.695, 4.43, 16.666], [4.595, 2.615, 16.082], [7.345, 5.492, 21.432], [0.343, 5.787, 19.326], [1.569, 6.246, 13.543], [2.074, 9.851, 19.772], [0.343, 0.246, 21.432], [6.694, 0.525, 14.811], [5.604, 9.341, 21.91], [4.425, 4.558, 15.593], [7.821, 2.129, 12.442], [3.734, 7.381, 17.81], [2.387, 4.311, 15.674], [3.519, 0.175, 14.731], [0.64, 2.311, 18.575], [0.365, 0.541, 16.044], [8.918, 8.174, 18.42], [7.731, 6.726, 17.557], [3.672, 6.076, 12.103], [7.305, 2.354, 17.976], [5.49, 0.545, 17.401], [2.21, 8.188, 16.057], [3.744, 6.486, 15.288], [6.135, 4.81, 16.858], [3.73, 0.911, 16.349], [-0.133, 9.745, 14.803], [5.192, 8.662, 15.898], [9.218, 9.508, 19.759], [6.678, 9.747, 16.121], [6.767, 0.704, 13.002], [3.279, 0.519, 12.947], [0.245, 6.083, 11.582]]}, "run_times": ["melt and quench of 2 cells with the learned potential PET-MAD, 64 runs (166 atoms): 2,059 to 6,243 s each on 4 vCPUs (AMD EPYC, Intel Xeon).", "r²SCAN relaxation, 128 runs (166 atoms): 95 to 902 s each on 16 vCPUs (AMD EPYC, Intel Xeon).", "HSE06 single point, 4 runs (166 atoms): 474 to 616 s each on 16 vCPUs (AMD EPYC)."]}